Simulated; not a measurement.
{"formula": "K3Ag2ZnF9", "space_group": "C2/m", "property": "band gap", "method": {"name": "HSE06, without phonons or spin–orbit coupling", "program": "dft", "known_error": "We have no test on such magnets, and in our tests on 44 magnetic insulators of 3d metals HSE06 missed the measured gap by 0.7 eV on average."}, "notes": ["Whether the gap is direct is judged in the zone of the magnetic cell, which is twice as large as the crystal's primitive cell and folds its bands.", "The remaining notes are on the crystal's structure and ground state.", "r²SCAN can choose the wrong magnetic order, or give one to a crystal that really has none."], "values": {"band_gap_eV": 0.18, "gap_type": "indirect, but nearly direct", "least_direct_gap_eV": 0.19, "sizes_of_the_largest_moments_within_atomic_spheres_μB": {"Ag": 0.55, "F": 0.15}}, "structure": {"cell": {"a": 10.316, "b": 5.994, "c": 7.338, "beta": 90.94}, "sites": [["K", "2a", 0, 0, 0], ["K", "4i", 0.3338, 0, 0.3352], ["Ag", "4i", 0.3349, 0, 0.8244], ["Zn", "2c", 0, 0, 0.5], ["F", "2b", 0, 0.5, 0], ["F", "4e", 0.25, 0.25, 0], ["F", "4i", 0.1687, 0, 0.6424], ["F", "8j", 0.0689, 0.2354, 0.3364]], "relaxed_in": "r²SCAN", "starting_structure": "a calculated one from the Alexandria database"}, "ground_state": {"method": "r²SCAN", "program": "dft", "energy_above_hull_meV_per_atom": 16, "band_gap_eV": 0.06, "magnetic_order": "antiferromagnetic"}, "notes_on_the_results": {"notes": ["The remaining notes are on the crystal's structure and ground state.", "The crystal's relaxation began in space group P-3m1 with 15 atoms in the primitive cell, and didn't keep that symmetry."]}, "run_times": {"this_property": ["HSE06 single point with band energies, 4 runs (30 atoms, 18 k-points, spin-polarised): from 1.8 min (bands at 11 k-points) to 2.5 min (bands at 5 k-points) on 16 vCPUs (Intel Xeon), summing to 8.8 min.", "PBEsol+U single point, 2 runs (30 atoms, 8 k-points, spin-polarised): 21 to 31 s each on 4 vCPUs (Intel Xeon).", "PBEsol+U search for the lowest filling of the orbitals (30 atoms, 8 k-points, spin-polarised, light settings): 82 s on 4 vCPUs (Intel Xeon).", "Together these used 2.5 vCPU-hours."]}}